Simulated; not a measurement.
{"step": "ScCp2Cl* → ScCpCl* + (Cp)*", "covered_by": "(Cp)*, 5 in the cell, or 2.5 a nm²", "abbreviations": {"Cp": "cyclopentadienyl, C5H5"}, "face": "Al₃Sc(111)", "about": "Part of a network of reactions for the thermal atomic layer deposition of Al3Sc on itself. The slab was cut from the crystal at rev-vdW-DF2's lattice (a = 4.094 Å), and is 7.3 Å thick, with its lowest 50% of atoms held and Al and Sc outermost. In rev-vdW-DF2 it had the lowest surface energy of 9 endings of 5 low-index faces that aren't polar, each in its smallest cell, at chemical potentials midway between those of the film's equilibria with its two neighbouring solids. In rev-vdW-DF2's tests of this slab with Cl, CO and an adatom, a finer k-mesh than the energies' moved an energy of adsorption by up to 0.03 eV (2.3%), a wider cell (where the site was the same) by 0.04 eV (2.8%), and more held layers by 0.11 eV (7.6%), where the percentages are of those energies' mean size.", "method": "Plane-wave PAW DFT in our DFT code. rev-vdW-DF2 made the structures and vibrations, from starts that learned potentials proposed, and r²SCAN+rVV10, optB88-vdW and RPBE are single points on those structures. optB88-vdW is close kin to rev-vdW-DF2, so their agreement shows little. RPBE has no dispersion, so it binds large fragments too weakly, to the slab and to each other. A star marks what is adsorbed. Energies are electronic, with no zero-point energy unless they say so. PET-MAD ran with D3 dispersion. The slab is Al84Sc28, with its lowest 56 atoms held, in a cell of 2.03 nm² by 27.5 Å, with a dipole correction. Its k-mesh is 2×2 shifted for structures and 2×2 shifted for energies, which are extrapolated from a Gaussian smearing of 0.2 eV. Each energy had a search for lower electronic states. rev-vdW-DF2's also tested for a magnet, and the other methods have spin only where it found one. In a bond or a structure the slab's atoms are marked (s) and the layer's (l), and z is from the slab's highest atom under the layer alone. Atoms count as bonded within 1.22 times the sum of their covalent radii plus 0.1 Å, and hollows of different stacking aren't told apart. Wavenumbers are with the slab held still, so by the reduced mass the stretch of a bond to one of its atoms is too low, by up to about half where that atom is much the lighter. The layer is held still too, so the stretch of a heavy atom's bond to one of its light atoms can be several times too low. The layer's copies are spectators, and whatever the equation names is added to them. Every structure has that same count, which stay whole on the slab but are arranged anew, and its energy is taken against the layer alone, as its own search arranged it, which needn't be the lowest way. What is added can squeeze the spectators into the rest of a small cell, which can cost more than on a wide face at this coverage. Only a metal atom that is added, bare or in a complex, may bond to spectators, and not if one of its ligands is their like. Any other bond to one counts as another species, and so as another step. Whether such a layer would form, or last at a process's temperature, isn't tested here. Each reactant and product is at its lowest found, in a cell of its own with the whole layer. But ScCp2Cl* was sought by landing the free molecule, so a lower form may lie behind a barrier. A path may pass through such a form, and the values still count from the given one.", "the_layer_alone_in_rev-vdW-DF2": {"copies_by_their_bonds": {"C to 1 Sc (×5)": 5}}, "search": "The learned potential PET-MAD began 32 scans, tried tops in 128 further arrangements of the spectators, and refined the lowest. DFT tried 3 of its lowest paths, and a lower one may exist. Moves between sites, of the spectators too, are taken to be faster than the step.", "known_errors": ["Against 15 barriers of small molecules on Ru, Rh, Ir and NiAl, derived from measurements (three are those of functionals that match molecular beams, one of them RPBE), the mean absolute error was 0.41 eV (46% of the mean size) in rev-vdW-DF2, 0.50 (55%) in r²SCAN+rVV10, 0.35 (39%) in optB88-vdW and 0.16 (18%) in RPBE. On average rev-vdW-DF2 put the 7 from the gas 0.56 eV (77%) too low, the 5 splittings on the surface 0.29 eV (31%) too low and the 3 recombinations 0.28 eV (22%) too high. In rev-vdW-DF2, 29 differences between them of over 0.2 eV (0.87 on average) were 58% off, and 86% had the right sign. So rev-vdW-DF2 missed our pass mark (0.2 eV and 25%, with differences under 50% off and 85% right in sign). RPBE met it. Trends between faces are barely tested. No measured case had a halogen, a precursor or a large ligand, or was on Mo or a silicide.", "In all 26 whole reactions that were checked against tabulated enthalpies (of metal halides, carbonyls and RuO₄), all four methods put the way from the gaseous precursor to the film too far uphill, by a mean 1.6 to 1.9 eV a molecule (47% to 57% of the mean size). Their spread doesn't show this error, and how it's shared among the steps is unknown.", "That check is of clean faces. Among spectators only two values were checked, water's binding among O on Ru and CO's barrier to burning among O on Rh (with 0.44 of a layer, against the measured 0.5), and the mean absolute error was 0.18 eV (20% of the mean size) in rev-vdW-DF2, 0.33 (37%) in r²SCAN+rVV10, 0.18 (21%) in optB88-vdW and 0.27 (30%) in RPBE. These are too few for a pass.", "A lower arrangement may exist. A fragment that is no step's reactant has seldom had such a start.", "Of 161 random states and tops on covered faces, a search twice as long from another seed found one lower by over 0.1 eV for 29 (18%), by 1.12 eV at most, and only a higher one for 25. It found one for 1 of the 2 that had none.", "In 14 random cases with no spin in the narrower cells, VASP's r²SCAN+rVV10 gave the saddles' heights over their two ends within 0.008 eV of this program's on average (1.0% of their mean size), and 0.04 eV at worst."], "outcome": "On the lowest proposed path DFT couldn't converge this step's saddle, so the barrier is only an estimate, which may be too high or too low. The top is no stationary point: DFT relaxed it with its reacting coordinates held where PET-MAD's path was highest, and with springs on any other bond within the adsorbate that was about to part. Its distances from the slab were held too, as a first relaxation slid away from that point or was otherwise unsound. ", "top_above_the_reactants_eV": {"clean": {"rev-vdW-DF2": 0.22, "r²SCAN+rVV10": 0.26, "optB88-vdW": 0.25, "RPBE": 0.65}}, "top_above_the_free_molecule_eV": {"clean": {"rev-vdW-DF2": -1.17, "r²SCAN+rVV10": -1.15, "optB88-vdW": -1.26, "RPBE": 0.49}}, "in_rev-vdW-DF2": {"apart": {"ScCp2Cl*": "Cl to 1 Sc"}, "at_the_top": {"bonds_to_the_slab_Å": {"C12–Sc(s)": [2.73], "Cl22–Sc(s)": [2.75]}, "own_bonds_Å": {"Sc1–C2": 2.4, "Sc1–C4": 2.44, "C2–C4": 1.42, "Sc1–C6": 2.44, "C4–C6": 1.42, "Sc1–C8": 2.41, "C6–C8": 1.42, "Sc1–C10": 2.39, "C2–C10": 1.42, "C8–C10": 1.42, "Sc1–C12": 2.43, "Sc1–C14": 2.38, "C12–C14": 1.44, "C14–C16": 1.42, "C16–C18": 1.41, "C12–C20": 1.43, "C18–C20": 1.4, "Sc1–Cl22": 2.44}, "bader_charge_e": -0.32, "bader_charges_e": {"Sc1": 1.71, "C2": -0.18, "C4": -0.14, "C6": -0.15, "C8": -0.17, "C10": -0.16, "C12": -0.37, "C14": -0.28, "C16": -0.08, "C18": -0.06, "C20": -0.1, "Cl22": -0.76}, "work_function_eV": {"the_layer_alone": 3.96, "with_it": 3.62}, "moment_of_the_cell_μB": 0.2, "wavenumbers_cm-1": "99i 25 33 38 46 54 66 74 79 91 123 139 180 237 258 296 325 391 563 590 603 605 646 707 729 776 783 787 818 821 825 832 833 871 876 883 984 993 1004 1007 1046 1052 1053 1054 1112 1119 1233 1247 1325 1337 1351 1354 1414 1421 1424 1431 2916 3093 3109 3122 3122 3125 3134 3136 3143 3153", "to_the_nearest_spectators_Å": ["H15–H(l) 2.10", "H21–H(l) 2.32", "H17–H(l) 2.74"]}}, "doubts": ["Some of these results are doubtful; see the notes after them."], "notes_on_the_results": {"doubts": ["In rev-vdW-DF2 1 of 5 starts of ScCp2Cl* didn't stay as they were. The lowest of those bonded to a spectator, or changed or pushed off one, 0.17 eV below the given state, which may be short-lived."]}, "run_times": ["a search for a fragment's layers with the learned potential PET-MAD (192 atoms): 4,096 s on 16 vCPUs (AMD EPYC).", "anneals by molecular dynamics, and relaxations with a learned potential, and not DFT (162 atoms): 142 s on one shared H100.", "relaxations with a learned potential, and not DFT (162 atoms): 2 s on one shared H100.", "rev-vdW-DF2 relaxation of a slab in our DFT code, 5 runs (162 atoms): 205 to 468 s each on 16 vCPUs (AMD EPYC, Intel Xeon).", "rev-vdW-DF2 single point on a slab in our DFT code, with a search for lower electronic states, 4 runs (162 to 184 atoms): 107 to 882 s each on 16 vCPUs (AMD EPYC, Intel Xeon).", "a search for a fragment's poses with the learned potential PET-MAD (134 atoms): 1,449 s on 16 vCPUs (Intel Xeon).", "a search for a step's saddles with the learned potential PET-MAD, 2 runs (134 to 184 atoms): 4,184 to 5,518 s each on 16 vCPUs (AMD EPYC, Intel Xeon).", "a search for a fragment's poses among spectators with the learned potential PET-MAD (184 atoms): 851 s on 16 vCPUs (Intel Xeon).", "rev-vdW-DF2 search for a saddle and its ends in our DFT code, with the learned potential PET-MAD choosing the steps (184 atoms): 16,693 s on 16 vCPUs (Intel Xeon).", "r²SCAN+rVV10 single point on a slab in our DFT code, with a search for lower electronic states, 2 runs (162 to 184 atoms): 118 to 431 s each on 16 vCPUs (AMD EPYC, Intel Xeon).", "optB88-vdW single point on a slab in our DFT code, with a search for lower electronic states, 2 runs (162 to 184 atoms): 44 to 319 s each on 16 vCPUs (AMD EPYC, Intel Xeon).", "RPBE single point on a slab in our DFT code, with a search for lower electronic states, 2 runs (162 to 184 atoms): 36 to 185 s each on 16 vCPUs (AMD EPYC).", "rev-vdW-DF2 relaxation of a held top in our DFT code, with the learned potential PET-MAD choosing the steps (184 atoms): 328 s on 16 vCPUs (Intel Xeon).", "rev-vdW-DF2 force constants of an adsorbate by finite differences in our DFT code, 4 runs (184 atoms): 1,654 to 3,076 s each on 16 vCPUs (Intel Xeon)."]}